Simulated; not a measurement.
{"formula": "NaNp4O12", "space_group": "P-1", "property": "magnetic ordering temperature, exchange couplings and magnons", "method": {"name": "r²SCAN+U (U = 1 eV on Np) fit to collinear orders' energies, with a classical Monte Carlo", "program": "The DFT code and UppASD 6.0.2", "known_error": "Our tests had too few crystals with such spins to give its error."}, "notes": ["These values belong to the calculated collinear order, which may well not be the real one, and another order would have others.", "The couplings are from the energies of collinear orders, with the relaxed crystal held. 24 runs were made, in cells of up to 34 atoms. The k-meshes have 16 to 48 points.", "The Curie–Weiss temperature is much rougher than an ordering temperature, and can have the wrong sign where couplings compete.", "With a U the couplings and magnons may still be too strong. Classical spins order too low, which can hide that in the temperature.", "An element's sites are numbered as they come in the structure.", "The remaining notes are on the crystal's structure and ground state.", "The ground state's moments on neptunium are the spins alone, without the orbital moments that spin–orbit coupling brings. The real moments on neptunium, and their order, may be quite different, or they may vanish.", "With spin–orbit coupling a gap in r²SCAN+U is usually too narrow, so it needn't be nearer the real one than the gap without.", "r²SCAN+U can choose the wrong magnetic order, or give one to a crystal that really has none.", "With a U, an order of the f orbitals can distort a crystal far more than it really does."], "structure": {"cell": {"a": 7.013, "b": 7.025, "c": 7.064, "alpha": 109.37, "beta": 108.05, "gamma": 108.24}, "sites": [["Na", "1a", 0, 0, 0], ["Np", "1b", 0, 0, 0.5], ["Np", "1c", 0, 0.5, 0], ["Np", "1d", 0.5, 0, 0], ["Np", "1h", 0.5, 0.5, 0.5], ["O", "2i", 0.0026, 0.7212, 0.2989], ["O", "2i", 0.1938, 0.1759, 0.414], ["O", "2i", 0.2331, 0.8065, 0.0223], ["O", "2i", 0.2367, 0.463, 0.1739], ["O", "2i", 0.2997, 0.0713, 0.817], ["O", "2i", 0.4263, 0.6943, 0.6844]], "relaxed_in": "r²SCAN+U (U = 1 eV on Np)", "starting_structure": "a calculated one from the Alexandria database"}, "values": {"curie_temperature_K": null}, "ground_state": {"method": "r²SCAN+U", "program": "dft", "energy_above_hull_meV_per_atom": 28, "magnetic_order": "ferrimagnetic"}, "notes_on_the_results": {"notes": ["Because of the f moments of Np, none of the figures below is given as a value.", "They are fitted to E = −Σ J e·e over pairs of unit vectors, so a positive J favours parallel spins. There are 16 couplings, out to 5.9 Å, which take in those of longer bonds. Of the couplings, 7 are too small to tell from none, and taken as none. The fit has no separate term for 2 bonds within that reach, the shortest at 5.92 Å, so their couplings are either missing or taken in by others. The fit misses the energies by 0.10 meV per spin, where those energies span 13 meV per spin. With only 7 of the couplings it misses by 0.16, so the others may be standing in for something else, and the results are rough. The spins are Np2 1.0, Np4 2.0, Np1 1.0 and Np3 1.0 μB, by the orders' net moments. Spin–orbit coupling is left out, and the functional describes the f moments of Np badly, so what follows may be far from the truth. One of the orders lies 1.5 meV per spin below the calculated order.", "The chief couplings in meV, each with the first atom's number of such neighbours and how their spins lie: Np2–Np1 −5.10 (2 at 4.07 Å, opposed), +0.14 (2 at 5.92 Å, opposed); Np4–Np3 −3.06 (2 at 4.07 Å, opposed); Np2–Np3 −3.99 (2 at 4.11 Å, opposed); Np4–Np1 +0.13 (2 at 4.11 Å, opposed), +0.11 (2 at 5.69 Å, opposed); Np2–Np4 +0.88 (2 at 4.13 Å, parallel), +0.11 (2 at 5.88 Å, parallel); Np1–Np3 −2.14 (2 at 4.13 Å, parallel).", "All of one atom's couplings add up to: Np2 +19.9, Np4 +7.64, Np1 +5.15, Np3 +9.82 meV. In such a sum each counts as positive where it favours this order. In the model, parallel spins lie 12 meV per spin above this order, with the structure held.", "Cooled in UppASD, the model ends in another collinear order, 1.5 meV per spin below this order. That gain is 22.1% of the cooled state's energy. In that state the Np1–Np3 pairs at 4.13 Å that are parallel in this order have a mean cosine of −1.00, and the Np2–Np4 pairs at 4.13 Å that are parallel in this order have a mean cosine of −1.00.", "In a classical Monte Carlo (UppASD) the cooled state orders at 37 K, against 61 K in mean field. That state isn't the collinear order that was calculated. The Curie–Weiss temperature is −33 K for these classical spins. In a ferrimagnet the Curie–Weiss temperature describes only the susceptibility far above the transition, and says little about the transition itself.", "With the same couplings, quantum spins that all had one S would have mean-field and Curie–Weiss temperatures (S + 1)/S times as large as these classical ones. But the model's moments differ in size, and if the real spins do too, no such factor holds.", "The remaining notes are on the crystal's structure and ground state.", "The crystal's relaxation began in space group Immm with 17 atoms in the primitive cell, and didn't keep that symmetry."]}, "run_times": {"this_property": ["r²SCAN+U single point, 24 runs (spin-polarised): from 35 s to 11 min (both of those: 34 atoms, 16 k-points) on 16 vCPUs, summing to 1.7 h.", "UppASD, classical Heisenberg Monte Carlo temperature scan with the model's ground state (4 spins and 18 couplings per cell, supercells of some thousands of spins): 28 s on 16 vCPUs (AMD EPYC).", "Together these used 27 vCPU-hours."]}}